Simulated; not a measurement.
{"formula": "RhGaAl2", "space_group": "Cmcm", "property": "relaxed structure and formation energy", "method": {"name": "r²SCAN", "program": "dft", "known_error": "On alloys and other crystals with few anions or none in our tests, it missed measured formation enthalpies by 0.05 eV per atom and volumes by 1.5% on average. Its competing phases and elements may have used any of our builds. Put on one zero, their energies agreed within 0.13 meV per atom in nine of ten, but about one magnetic run in fifty ended in another state."}, "notes": ["A learned potential took the relaxation's first steps, and DFT finished it. No distortion of lower symmetry was looked for, except any that an order of spins or orbitals brings, so the crystal may be unstable against one.", "The hull is built from a list of measured and predicted phases of these elements, in the same method. Most of those were relaxed by a learned potential and then loosely by DFT, which in a few left the potential's cell as it was.", "In our tests the cohesive energies of 22 transition metals missed by 0.4 eV per atom on average, and a compound carries its elements' errors in proportion.", "The states at the Fermi level are averaged over about 0.1 eV.", "The formation energy is relative to fcc Rh, α-Ga and fcc Al.", "Our list of phases has no other structure of this formula, so none was compared."], "values": {"formation_energy_eV_per_atom": -0.579, "energy_above_hull_meV_per_atom": 81, "cohesive_energy_eV_per_atom": 4.44, "band_gap_eV": 0.0, "states_at_fermi_level_per_eV_per_atom": 0.28, "unenhanced_sommerfeld_coefficient_mJ_per_K2_per_mol_of_atoms": 0.65, "density_g_per_cm3": 6.23, "volume_Å3_per_atom": 15.11, "magnetic_order": "none", "dimensions_of_bonding": 3, "is_polar": false, "nearest_neighbours_Å": {"Rh–Al": 2.54, "Rh–Ga": 2.6}, "neighbours": {"Rh": "6 Al (4 at 2.54 and 2 at 2.64 Å), 3 Ga (2 at 2.60 and 1 at 2.62 Å) and 2 Rh at 3.10 Å", "Ga": "3 Rh (2 at 2.60 and 1 at 2.62 Å), 8 Al (4 at 2.86 and 4 at 2.98 Å) and 2 Ga at 3.10 Å", "Al": "3 Rh (2 at 2.54 and 1 at 2.64 Å), 5 Al (1 at 2.64, 2 at 2.72 and 2 at 3.10 Å) and 4 Ga (2 at 2.86 and 2 at 2.98 Å)"}, "lowest_mixture_of_other_formulas": [{"formula": "Rh2Al5", "space_group": "P6_3/mmc", "share_of_atoms": 0.583, "formation_energy_eV_per_atom": -0.797, "structure_is_from": "the Materials Project"}, {"formula": "Ga", "share_of_atoms": 0.25}, {"formula": "RhAl", "space_group": "Pm-3m", "share_of_atoms": 0.167, "formation_energy_eV_per_atom": -1.167, "structure_is_from": "the Materials Project"}], "energy_above_that_mixture_meV_per_atom": 81}, "structure": {"cell": {"a": 3.103, "b": 9.423, "c": 8.268}, "sites": [["Rh", "4c", 0, 0.2406, 0.25], ["Ga", "4c", 0, 0.9621, 0.25], ["Al", "8f", 0, 0.3638, 0.5372]], "relaxed_in": "r²SCAN", "before_relaxation": {"source": "a calculated one from the Alexandria database", "space_group": "Cmcm", "cell": {"a": 3.191, "b": 9.423, "c": 8.309}, "sites": [["Rh", "4c", 0, 0.2391, 0.25], ["Ga", "4c", 0, 0.9602, 0.25], ["Al", "8f", 0, 0.3636, 0.5383]]}}, "notes_on_the_results": {"notes": ["No moments survive from a start with parallel spins.", "Its electrons could fill whole bands, but these overlap the next by at least 1.05 eV."]}, "run_times": {"relaxation_and_ground_state": ["The learned potential PET-MAD, first guess at the structure, which DFT may not use (8 atoms): 18 s on 4 vCPUs (AMD EPYC).", "r²SCAN single point, 4 runs (8 atoms): from 7 s (288 k-points, light settings) to 14 s (800 k-points) on 4 vCPUs (AMD EPYC), summing to 43 s.", "r²SCAN relaxation, 2 runs (8 atoms, 6 steps): 9 s (288 k-points) and 14 s (800 k-points) on 16 vCPUs (AMD EPYC).", "r²SCAN single point with band energies (8 atoms, 432 k-points, bands at 318 k-points): 8 s on 16 vCPUs (AMD EPYC).", "Together these used 12 vCPU-minutes."]}}